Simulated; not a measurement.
{"formula": "KFe2PdBr8", "space_group": "Cm", "property": "magnetic ground state among collinear orders", "method": {"name": "r²SCAN+U+rVV10 (U = 2.5 eV on Fe)", "program": "dft", "known_error": "On oxides and halides with a U in our tests, it told rightly whether a magnet has a net moment or is an antiferromagnet in 158 of 184, missed measured ordered moments by 0.3 μB on average, and gave an order to 10 of 11 that really have none. Its competing phases and elements may have used any of our builds. Put on one zero, their energies agreed within 0.13 meV per atom in nine of ten, but about one magnetic run in fifty ended in another state."}, "notes": ["The moments are spins alone, and a site's is that within a sphere whose radius is about 0.4 of its atom's shortest bond.", "A label such as Fe2 counts that element's sites, in the structure's order.", "With a U, an order of the d orbitals can distort a crystal far more than it really does."], "caution": "Some of these results are doubtful; see the notes after them.", "structure": {"cell": {"a": 10.621, "b": 7.455, "c": 9.216, "beta": 96.94}, "sites": [["K", "2a", 0, 0, 0], ["Fe", "2a", 0.3631, 0, 0.7228], ["Fe", "2a", 0.6059, 0, 0.292], ["Pd", "2a", 0.9935, 0, 0.508], ["Br", "2a", 0.2339, 0, 0.4867], ["Br", "2a", 0.3079, 0, 0.9666], ["Br", "2a", 0.6863, 0, 0.0676], ["Br", "2a", 0.7474, 0, 0.5093], ["Br", "4b", 0.0185, 0.2462, 0.7117], ["Br", "4b", 0.4679, 0.2524, 0.2975]], "relaxed_in": "r²SCAN+U+rVV10 (U = 2.5 eV on Fe)", "starting_structure": "a calculated one from the Alexandria database"}, "values": {"magnetic_order": "ferrimagnetic", "kind_of_order_is_decided_in_this_method": true, "net_moment_μB_per_formula_unit": 7.0, "magnetisation_T": 0.23, "site_moments_μB": {"Fe2": 3.81, "Fe1": 3.49, "Pd": -0.97, "Br4": 0.07, "Br1": -0.06, "Br3": 0.13, "Br2": 0.03, "Br6": 0.04, "Br5": -0.08}, "list_of_orders": [{"order": "parallel spins on Fe2 and Fe1 with Pd opposed", "energy_meV_per_magnetic_atom": 0}, {"order": "spins opposed in none of the Fe1–Fe2 pairs at 4.99 Å, all at 5.56 Å and none at 5.87 Å", "energy_meV_per_magnetic_atom": 2.5}, {"order": "spins opposed in half of the Fe1–Fe2 pairs at 4.99 Å, half at 5.56 Å and half at 5.87 Å", "energy_meV_per_magnetic_atom": 11.3}, {"order": "spins opposed in half of the Fe1–Fe2 pairs at 4.99 Å, half at 5.56 Å and 1/4 at 5.87 Å", "energy_meV_per_magnetic_atom": 14.4}, {"order": "spins opposed in all of the Fe1–Fe2 pairs at 4.99 Å, all at 5.56 Å and all at 5.87 Å", "energy_meV_per_magnetic_atom": 23}]}, "ground_state": {"method": "r²SCAN+U+rVV10", "program": "dft", "energy_above_hull_meV_per_atom": 96}, "notes_on_the_results": {"notes": ["By their coarse meshes of k-points, the list's energies can be several meV off.", "The crystal's relaxation began in space group C2/m with 12 atoms in the primitive cell, and didn't keep that symmetry.", "Spins are opposed in all of the Fe1–Pd pairs at 4.18 Å and in all of the Fe2–Pd pairs at 4.35 Å.", "This is the lowest state found from 24 collinear starts. The list's distances and energies, per Fe or Pd atom, are from rougher runs with fewer k-points, on the structure relaxed from parallel spins. With the two compared states relaxed and with the full k-points, the best other state whose large spins aren't parallel lies 2.4 meV per Fe or Pd atom higher. The list leaves out further states, from +24 up.", "The electrons with a U may settle in several states, and this is the lowest that a search found in this cell. The orbitals with a U have less symmetry than the starting structure, and the atoms were free to follow.", "The crystal has moments on Pd, which has no U, and in our tests on such compounds the gap in r²SCAN+U+rVV10 was typically a third of HSE06's."]}}